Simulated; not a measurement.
{"formula": "TaNiRhPd", "space_group": "Pmmm", "property": "relaxed structure and formation energy", "method": {"name": "r²SCAN", "program": "dft", "known_error": "On alloys and other crystals with few anions or none in our tests, it missed measured formation enthalpies by 0.05 eV per atom and volumes by 1.5% on average. Its competing phases and elements may have used any of our builds. Put on one zero, their energies agreed within 0.13 meV per atom in nine of ten, but about one magnetic run in fifty ended in another state."}, "notes": ["A learned potential took the relaxation's first steps, and DFT finished it. No distortion of lower symmetry was looked for, except any that an order of spins or orbitals brings, so the crystal may be unstable against one.", "The values with spin–orbit coupling rest on a further run, with no atom moved. All the others leave it out.", "The hull is built from a list of measured and predicted phases of these elements, in the same method. Most of those were relaxed by a learned potential and then loosely by DFT, which in a few left the potential's cell as it was.", "In our tests the cohesive energies of 22 transition metals missed by 0.4 eV per atom on average, and a compound carries its elements' errors in proportion.", "The states at the Fermi level are averaged over about 0.1 eV.", "Our list of phases has no other structure of this formula, so none was compared."], "values": {"formation_energy_eV_per_atom": -0.457, "energy_above_hull_meV_per_atom": 38, "cohesive_energy_eV_per_atom": 5.99, "band_gap_eV": 0.0, "states_at_fermi_level_per_eV_per_atom": 0.14, "unenhanced_sommerfeld_coefficient_mJ_per_K2_per_mol_of_atoms": 0.33, "density_g_per_cm3": 13.38, "volume_Å3_per_atom": 13.93, "magnetic_order": "none", "formation_energy_with_spin_orbit_eV_per_atom": -0.46, "band_gap_with_spin_orbit_eV": 0.0, "states_at_fermi_level_with_spin_orbit_per_eV_per_atom": 0.15, "dimensions_of_bonding": 3, "is_polar": false, "nearest_neighbours_Å": {"Ni–Pd": 2.65, "Ta–Rh": 2.65}, "neighbours": {"Ta": "4 Rh at 2.65 Å, 4 Ni at 2.72 Å and 4 Pd at 2.73 Å [cuboctahedron]", "Ni": "4 Pd at 2.65 Å, 4 Ta at 2.72 Å and 4 Rh at 2.73 Å [cuboctahedron]", "Rh": "4 Ta at 2.65 Å, 4 Pd at 2.72 Å and 4 Ni at 2.73 Å [cuboctahedron]", "Pd": "4 Ni at 2.65 Å, 4 Rh at 2.72 Å and 4 Ta at 2.73 Å [cuboctahedron]"}, "shortest_distances_of_other_pairs_Å": {"Ta–Ta": 3.74, "Ni–Ni": 3.74, "Rh–Rh": 3.74, "Pd–Pd": 3.74}, "lowest_mixture_of_other_formulas": [{"formula": "TaNiRh2", "space_group": "P4/mmm", "share_of_atoms": 0.5, "formation_energy_eV_per_atom": -0.555, "structure_is_from": "Alexandria"}, {"formula": "TaPd3", "space_group": "I4/mmm", "share_of_atoms": 0.333, "formation_energy_eV_per_atom": -0.481, "structure_is_from": "the Materials Project"}, {"formula": "TaNi3", "space_group": "I4/mmm", "share_of_atoms": 0.167, "formation_energy_eV_per_atom": -0.341, "structure_is_from": "the Materials Project"}], "energy_above_that_mixture_meV_per_atom": 38}, "structure": {"cell": {"a": 3.741, "b": 3.761, "c": 3.961}, "sites": [["Ta", "1a", 0, 0, 0], ["Ni", "1d", 0.5, 0, 0.5], ["Rh", "1f", 0.5, 0.5, 0], ["Pd", "1g", 0, 0.5, 0.5]], "relaxed_in": "r²SCAN", "before_relaxation": {"source": "a calculated one from the Alexandria database", "space_group": "Pmmm", "cell": {"a": 3.781, "b": 3.795, "c": 4.005}, "sites": [["Ta", "1a", 0, 0, 0], ["Ni", "1d", 0.5, 0, 0.5], ["Rh", "1f", 0.5, 0.5, 0], ["Pd", "1g", 0, 0.5, 0.5]]}}, "notes_on_the_results": {"notes": ["The formation energy is relative to bcc Ta, ferromagnetic fcc Ni, fcc Rh and fcc Pd (ferromagnetic in r²SCAN, unlike the real metal; the moments lower that metal by about 10 meV per Pd atom).", "No lower state came from starting with parallel spins.", "Its electrons could fill whole bands, but these overlap the next by at least 1.93 eV."]}, "run_times": {"relaxation_and_ground_state": ["The learned potential PET-OMat, first guess at the structure, which DFT may not use (4 atoms): 11 s on 4 vCPUs (AMD EPYC).", "r²SCAN single point, 4 runs (4 atoms): from 7 s (588 k-points, light settings) to 10 s (588 k-points, spin-polarised, light settings) on 4 vCPUs (AMD EPYC), summing to 34 s.", "r²SCAN relaxation (4 atoms, 640 k-points, 6 steps): 9 s on 4 vCPUs (AMD EPYC).", "r²SCAN relaxation (4 atoms, 3,718 k-points, 5 steps): 18 s on 16 vCPUs (AMD EPYC).", "r²SCAN single point with band energies (4 atoms, 784 k-points, bands at 618 k-points): 11 s on 4 vCPUs (AMD EPYC).", "r²SCAN single point with density of states (4 atoms, 2,662 k-points): 21 s on 4 vCPUs (AMD EPYC).", "r²SCAN+SOC single point with density of states (4 atoms, 2,662 k-points): 29 s on 16 vCPUs (AMD EPYC).", "Together these used 18 vCPU-minutes."]}}